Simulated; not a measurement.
{"formula": "NaCl", "space_group": "Fm-3m", "property": "the electronic and static permittivities, Born charges and optical vibrations at Γ", "method": {"name": "the dielectric response, starting from the crystal as relaxed in r²SCAN+D4", "program": "our DFT code", "run_in": "r²SCAN+D4", "as_run": ["Our DFT code calculated the response to a field by perturbation theory in r²SCAN, and the vibrations at Γ from displacements in r²SCAN+D4, for the relaxed crystal."], "by_quantity": ["birefringence: r²SCAN, of the electrons alone, at long wavelengths; in size", "electronic permittivity: r²SCAN", "refractive index: r²SCAN, of the electrons alone, at long wavelengths"], "in_general": "Perturbation theory gives the electronic permittivity and, except in most magnets, the Born charges. Where it can't take the ground state's functional, another stands in. Harmonic vibrations give the ions' part. Against measurements, r²SCAN's electronic permittivity was typically 5% off (HSE06's 2%), at worst 31% high or 66% low, and the top frequency 3%. Across 120 crystals, r²SCAN's static permittivity was typically 4% off below 20, and 21% above. Our DFT code gives the electrons' response and force constants. A repeat uses VASP. Our own scripts take slopes where runs give only forces or Berry phases, impose symmetry and sum rules, find the modes, and apply Gonze and Lee's formulas."}, "notes": ["Our DFT code calculated the response to a field by perturbation theory in r²SCAN, and the vibrations at Γ from displacements in r²SCAN+D4, for the relaxed crystal."], "values": {"electronic_permittivity": "2.42 (in r²SCAN)", "static_permittivity": 5.4, "refractive_index": "1.556 (in r²SCAN)", "birefringence": "0 (in r²SCAN)", "lowest_optical_vibration_at_Γ_in_cm⁻¹": 178, "highest_vibration_at_Γ_without_the_longitudinal_shift_in_cm⁻¹": 178, "highest_vibration_at_Γ_with_the_longitudinal_shift_in_cm⁻¹": 265}, "structure": {"cell": {"a": 5.589}, "sites": [["Na", "4a", 0, 0, 0], ["Cl", "4b", 0.5, 0.5, 0.5]], "relaxed_in": "r²SCAN+D4", "starting_structure": "a measured one from the Crystallography Open Database"}, "notes_on_the_results": {"notes": ["Electronic permittivity ε∞, with the ions held: 2.42. Well below the gap and above the vibrations, the mean gives a refractive index of 1.556.", "Born charges in e, as means over directions: Na +1.08, Cl −1.08.", "Static permittivity, with the ions free and the cell held: 5.38. The ions' part comes from the vibration at 178 cm⁻¹, whose kinetic energy is 61% Na and 39% Cl.", "Optical vibrations at Γ, without the longitudinal shift, in cm⁻¹: 178* (×3). Those marked * are infrared-active. With the field that a long polar wave brings, the highest frequency in any direction is 265 cm⁻¹."]}, "run_times": {"this_calculation": ["Our DFT code, r²SCAN+D4 finite-difference Γ-point phonons with their ground state (2 atoms, 6×6×6 k-mesh): 19 s on 4 vCPUs (Intel Xeon).", "Our DFT code, r²SCAN DFPT permittivity and Born charges with their ground state (2 atoms, 6×6×6 k-mesh): 3 s on 4 vCPUs (Intel Xeon).", "Together these used 88 vCPU-seconds."]}}